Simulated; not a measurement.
{"formula": "Na8HfP4", "space_group": "Fd-3m", "property": "electric field gradients and quadrupole couplings", "method": {"name": "r²SCAN", "program": "dft", "known_error": "In our tests on 74 crystals, 83 quadrupole couplings of various elements lay typically 10% from the measured ones, and within 25% four times in five, though small ones can be far off."}, "notes": ["The gradients are for atoms at rest. Vzz is the tensor's principal value of largest size. A coupling is the size of eQVzz/h, for the isotope's tabulated quadrupole moment Q (Stone, IAEA, INDC(NDS)-0833, 2021). A site's number counts its element's sites in the structure's order.", "Spin–orbit coupling is left out, which can move the gradients at and beside Hf. In our tests it moved some heavy elements' by next to nothing, and Bi's in Bi₂Se₃ by over half.", "The remaining notes are on the crystal's structure and ground state.", "The gap in r²SCAN is typically 20 to 30% too narrow, by our tests."], "structure": {"origin_choice": 2, "cell": {"a": 13.573}, "sites": [["Na", "16c", 0, 0, 0], ["Na", "48f", 0.4047, 0.125, 0.125], ["Hf", "8a", 0.125, 0.125, 0.125], ["P", "32e", 0.2316, 0.2316, 0.2316]], "relaxed_in": "r²SCAN", "starting_structure": "a guess, made by putting other elements into another crystal's structure, and relaxing or resizing it with learned potentials"}, "values": {"sites": {"Na1": {"Vzz_1e21_V_per_m2": -0.25, "asymmetry": 0.0, "Vzz_axis": "along ⟨111⟩ (towards a neighbouring Hf)", "isotope": "23Na", "quadrupole_coupling_size_MHz": 0.631, "highest_NQR_line_MHz": 0.316}, "Na2": {"Vzz_1e21_V_per_m2": -0.92, "asymmetry": 0.77, "Vzz_axis": "along ⟨110⟩", "isotope": "23Na", "quadrupole_coupling_size_MHz": 2.31, "highest_NQR_line_MHz": 1.26}, "Hf": {"Vzz_1e21_V_per_m2": 0.0}, "P": {"Vzz_1e21_V_per_m2": -2.81, "asymmetry": 0.0}}}, "ground_state": {"method": "r²SCAN", "program": "dft", "energy_above_hull_meV_per_atom": 0, "magnetic_order": "none"}, "run_times": {"this_property": ["r²SCAN single point with electric field gradients (26 atoms, 4×4×4 k-mesh): 19 s on 4 vCPUs (Intel Xeon)."]}}